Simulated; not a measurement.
{"formula": "Al2W3O12", "space_group": "Pbcn", "property": "a first look at the phonon spectrum and its stability", "method": {"name": "harmonic phonons in a learned potential, starting from the crystal as relaxed in r²SCAN", "program": "the learned potential PET-OMAD", "settings": {"potential": "PET-OMAD"}, "run_in": "PET-OMAD", "by_quantity": ["standard entropy: PET-OMAD, harmonic, on a structure that the potential relaxed and DFT didn't, at 298 K", "heat capacity: PET-OMAD, harmonic, at constant volume, on a structure that the potential relaxed and DFT didn't, at 298 K", "highest phonon at Γ without LO–TO splitting: PET-OMAD, harmonic, on a structure that the potential relaxed and DFT didn't"], "in_general": "The potential, and not DFT, relaxes the crystal. Force constants come from moving each atom in a supercell. A potential has no electric fields or spins, so the LO–TO splitting is missing. In PET-MAD, 14 of 217 non-magnetic crystals known at room temperature have imaginary modes, and nine in ten of the stable ones' entropies lie within 8% of measured ones (CRC Handbook; Robie and Hemingway, 1995). The potential gives the forces, and no DFT is run. Our own scripts relax the crystal, and find the force constants and frequencies at the calculated wavevectors. phonopy interpolates, and the scripts sum over its modes."}, "notes": ["Dispersion: the lowest and highest modes' frequencies in cm⁻¹ along three lines from Γ, in the reciprocal axes of the conventional cell, up to the wave that doubles the primitive cell. A point with * is interpolated."], "structure": {"cell": {"a": 12.607, "b": 9.075, "c": 9.159}, "sites": [["Al", "8d", 0.1195, 0.2503, 0.0346], ["W", "4c", 0, 0.524, 0.25], ["W", "8d", 0.1448, 0.103, 0.3805], ["O", "8d", 0.0209, 0.1815, 0.4263], ["O", "8d", 0.0642, 0.3651, 0.8817], ["O", "8d", 0.0961, 0.4099, 0.165], ["O", "8d", 0.1394, 0.0902, 0.9076], ["O", "8d", 0.1703, 0.1369, 0.193], ["O", "8d", 0.2444, 0.1818, 0.4922]], "relaxed_in": "r²SCAN", "starting_structure": "a calculated one from the Materials Project"}, "values": {"has_no_imaginary_phonon_by_a_learned_potential": true, "lowest_optical_phonon_at_Γ_(negative_if_imaginary)_by_a_learned_potential_in_cm⁻¹": 33, "highest_phonon_at_Γ_without_the_LO_shift_by_a_learned_potential_in_cm⁻¹": 1032, "lowest_phonon_among_the_waves_that_double_the_cell_(negative_if_imaginary)_by_a_learned_potential_in_cm⁻¹": 16, "most_imaginary_phonon_(negative_or_0_if_there_is_none)_by_a_learned_potential_in_cm⁻¹": 0, "top_of_the_phonon_spectrum_by_a_learned_potential_in_cm⁻¹": 1033, "mean_phonon_frequency_by_a_learned_potential_in_cm⁻¹": 413, "ratio_of_the_lowest_phonon_gap's_upper_edge_to_its_lower_(1_if_there_is_no_gap)_by_a_learned_potential": 1.08, "zero-point_energy_by_a_learned_potential_in_meV_per_atom": 76.8, "vibrational_entropy_at_298_K_by_a_learned_potential_in_J/(K·mol_of_atoms)": 20.3, "harmonic_heat_capacity_at_298_K_by_a_learned_potential_in_J/(K·mol_of_atoms)": 17.9}, "notes_on_the_results": {"notes": ["Harmonic phonons in the learned potential PET-OMAD, which learned PBEsol, from moving each atom in a supercell at least 18 Å across. The potential itself relaxed the crystal, to 15.70 Å³ per atom, and every value here is for that structure, which DFT didn't relax. The potential has no electric fields, so a polar insulator's LO–TO splitting is missing, and the top of its spectrum may be too low.", "Stability: no mode is imaginary at the wavevectors that were calculated, and the interpolation finds none between them, though it can miss a weak instability to a uniform strain.", "At Γ the optical modes are at 33, 48, 49, 56, 61, 62, 66, 67, 67, 70, 73, 77, 79, 81, 84, 86, 87, 89, 91, 96, 96, 98, 100, 100, 105, 108, 112, 112, 115, 120, 120, 122, 122, 124, 124, 127, 129, 141, 146, 151, 152, 153, 154, 156, 159, 167, 171, 183, 185, 190, 190, 197, 198, 203, 205, 209, 213, 217, 220, 221, 222, 225, 232, 235, 235, 251, 254, 257, 259, 259, 261, 261, 268, 270, 274, 274, 275, 277, 277, 280, 281, 282, 283, 283, 284, 286, 287, 290, 293, 298, 301, 303, 304, 306, 310, 312, 313, 315, 318, 322, 323, 327, 327, 327, 330, 334, 336, 336, 340, 342, 346, 346, 348, 349, 353, 356, 356, 363, 365, 366, 367, 368, 368, 370, 371, 372, 378, 380, 383, 413, 414, 419, 421, 421, 422, 425, 426, 428, 428, 428, 433, 435, 437, 439, 452, 456, 458, 460, 462, 463, 481, 492, 497, 835, 836, 836, 838, 838, 843, 846 (×2), 847, 850, 855, 874, 880, 880, 882, 886, 889, 889 (×2), 891, 892, 895, 896, 896, 897, 902, 903, 903, 903, 974, 979, 984, 992, 999, 1007, 1008, 1010, 1014, 1014, 1015, 1017, 1018, 1024, 1025, 1025, 1029, 1030 and 1032 cm⁻¹. The whole spectrum's top is 1033 cm⁻¹.", "On the zone's boundary, where a wave doubles the cell, the lowest mode at each point is 16 cm⁻¹ at q = (1/2, 1/2, 0), 25 cm⁻¹ at q = (0, 1/2, 0), 28 cm⁻¹ at q = (1/2, 0, 1/2), 28 cm⁻¹ at q = (1/2, 0, 0), 29 cm⁻¹ at q = (0, 0, 1/2), 41 cm⁻¹ at q = (1/2, 1/2, 1/2) and 47 cm⁻¹ at q = (0, 1/2, 1/2). The softest has 53% of its kinetic energy on O and 43% on W. O moves furthest. Here q is in the reciprocal axes of the conventional cell.", "Branches, with each element's share of their kinetic energy: 132 from 0 to 383 cm⁻¹ (70% O, 24% W); 24 from 412 to 498 cm⁻¹ (69% Al, 27% O); 48 from 833 to 1033 cm⁻¹ (93% O). The widest gap between them spans 335 cm⁻¹. The lowest gap runs from 383 to 412 cm⁻¹, and the frequency of its upper edge is 1.08 times that of its lower edge.", "The mean frequency is 413 cm⁻¹. By element it is 394 for Al, 206 for W and 468 for O. At 298 K the root-mean-square displacement along one axis, averaged over all directions, is 0.079 Å for Al, 0.078 Å for W and 0.128 Å for O. No displacement here counts as a value, and each may be far off, since they rest on a mode that is too near zero beside the calculation's noise.", "The zero-point energy is 76.8 meV per atom, and the vibrational free energy, with it, is 46 meV per atom at 298 K, −41 at 600 K and −211 at 1000 K. At 298 K the entropy is 20.3 and the heat capacity at constant volume 17.9 J/(K·mol of atoms), which is 72% of 3R. These leave out anharmonicity, thermal expansion and any part of the electrons or spins.", "Along (ζ, 0, 0), ζ = 0: 0 (×3), 33, 48, 49, 56, 61, 62, 66, 67, 67, 70, 73, 77, 79, 81, …, 1025, 1025, 1029, 1030, 1032; ζ = 1/4*: 15, 17, 24, 42, 44, 47, 55 (×2), 59, 61, 65, 71, 73, 76, 77, 81, …, 1023, 1026, 1029, 1030, 1032; ζ = 1/2: 28 (×2), 33 (×2), 44 (×2), 57 (×2), 58 (×2), 67 (×2), 75 (×2), 80 (×2), 86 (×2), 89 (×2), 92 (×2), 96 (×2), 97 (×2), 102 (×2), 107 (×2), …, 1014 (×2), 1019 (×2), 1020 (×2), 1028 (×2), 1031 (×2).", "Along (0, ζ, 0), ζ = 0: as above; ζ = 1/4*: 22, 28, 42, 44, 46, 48, 49, 55, 56, 56, 58, 66, 69, 72, 75, …, 1025, 1026, 1027, 1031, 1033; ζ = 1/2: 25 (×2), 43 (×2), 46 (×2), 50 (×2), 64 (×2), 66 (×2), 68 (×2), 80 (×2), 80 (×2), 88 (×2), 89 (×2), 90 (×2), 101 (×2), 108 (×2), 112 (×2), …, 1014 (×2), 1017 (×2), 1022 (×2), 1027 (×2), 1030 (×2).", "Along (0, 0, ζ), ζ = 0: as above; ζ = 1/4*: 19, 28, 42, 43, 49, 52, 55, 58, 59, 63, 65, 65, 68, 70, 73, …, 1024, 1026, 1029, 1030, 1033; ζ = 1/2: 29 (×2), 50 (×2), 52 (×2), 57 (×2), 59 (×2), 68 (×2), 73 (×2), 76 (×2), 79 (×2), 87 (×2), 92 (×2), 95 (×2), 100 (×2), 102 (×2), 107 (×2), …, 1015 (×2), 1019 (×2), 1021 (×2), 1028 (×2), 1031 (×2)."]}, "run_times": {"this_calculation": ["The learned potential PET-OMAD, relaxation, and finite-displacement phonons in a supercell (544 atoms, 408 displacements): 4.1 min on 16 vCPUs (AMD EPYC).", "phonopy, phonon spectrum and thermal properties from given force constants (68 atoms): 5 s on 4 vCPUs (AMD EPYC).", "phonopy, phonon dispersion from given force constants (68 atoms): 3 s on 4 vCPUs (AMD EPYC).", "Together these used 66 vCPU-minutes."]}}